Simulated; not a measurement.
{"series": "Ir through sheets with O in place of one chalcogen of the upper face", "what_changes": "the sheet", "about": "These values are gathered from the members' own records, and the series may have further members that aren't given here. A pair of members is compared in the methods that have both. The methods disagree on it if two put it in opposite orders, each by more than any stated margin, and it's otherwise too close to tell if one is within that margin. Signs are counted likewise. A percentage is null where the mean size is within the margin. Agreement between methods doesn't show that they're right.", "quantities": [{"quantity": "the barrier for one neutral atom to pass through, from where it lands on the upper face (0 where it falls into the opening; a low one can hide a deep trap, as it leaves out the energy to get away), in eV"}, {"quantity": "the atom's binding energy in the deepest minimum that was found at the opening with the sheet's atoms in their places, from the free atom (positive where it binds), in eV", "methods_and_checks": ["Plane-wave PAW DFT in our DFT code, on a neutral, free-standing sheet. r²SCAN+rVV10 (in TaS₂ and NbS₂, rev-vdW-DF2) relaxed the minima and paths, which the learned potential PET-MAD-S 1.6 proposed, and the other functionals are single points at its structures. The barriers are unchecked, as we found no measured one for a metal's passage through a known opening. Against related measurements, mostly on supported sheets or bulk crystals, r²SCAN+rVV10 missed two of our marks. Taking a top under the free atom's energy plus 0.3 eV as passable, it gave 4 of 5 reported outcomes (3 of them inferred with DFT's help), but not the only one that was blocked, Au at bilayer silica. For K on graphene it gave a binding 46% (0.46 eV) stronger, and a height just over 7% lower, than those on graphite, against marks of 25% and 7%. It met our marks on 6 bond lengths in graphene's holes (1.2% off on average; 4 are EXAFS fits of N-doped carbon powders) and on adatoms' sites and magnetism (5 of 6 right, but not Co's site). The search can miss a lower path or minimum. A second one, with other random starts and twice the effort, moved 5 of 58 random cases' barriers by over 0.1 eV: one down by 0.4 eV (53%), and four up by 8 to 14%. Another learned potential led DFT to a barrier over 0.1 eV lower in 2 of 27 (by 4 to 5%), and to such a deeper minimum in 1 of 28 (by 7% of its binding). Cells about twice as large moved 10 barriers by 0.05 eV on average (1.5% of their mean, but 45% of the smallest), and their binding energies by up to 7%, though the cases that depend most on the k-mesh weren't among them. In 4 cases VASP, on the same structures, differed by up to 0.02 eV in the barrier (at most 8%) and up to 0.13 eV in the binding energy (29% of that one)."], "members": [{"member": "monolayer 1H-MoSe₂", "r²SCAN+rVV10": 3.49, "HSE06+rVV10": 3.44, "rev-vdW-DF2": 3.69, "RPBE": 2.47}, {"member": "monolayer 1H-MoS₂", "note": "In r²SCAN+rVV10 a minimum with an atom of the sheet out of its place lies 0.15 eV deeper.", "r²SCAN+rVV10": 3.21, "HSE06+rVV10": 3.02, "rev-vdW-DF2": 3.47, "RPBE": 2.47}, {"member": "monolayer 1H-MoTe₂", "note": "The finer k-mesh moved r²SCAN+rVV10's barrier from 0.65 to 0.55 eV, so it probably depends on the cell's size too.", "r²SCAN+rVV10": 5.03, "HSE06+rVV10": 5.17, "rev-vdW-DF2": 5.09, "RPBE": 3.88}, {"member": "monolayer 1H-TaS₂", "rev-vdW-DF2": 6.96, "r²SCAN+rVV10": 6.71, "RPBE": 5.79}, {"member": "monolayer 1H-WSe₂", "note": "The program couldn't confirm that the top is a first-order saddle.", "r²SCAN+rVV10": 3.03, "HSE06+rVV10": 2.95, "rev-vdW-DF2": 3.23, "RPBE": 1.91}, {"member": "monolayer 1H-WS₂", "note": "In r²SCAN+rVV10 a minimum with an atom of the sheet out of its place lies 0.32 eV deeper.", "r²SCAN+rVV10": 2.8, "HSE06+rVV10": 2.67, "rev-vdW-DF2": 3.08, "RPBE": 2.07}], "agreement": {"margin": 0.1, "all methods": {"on_each_member's_sign": {"agree": 6, "disagree": 0}, "on_each_pair's_order": {"agree": 12, "disagree": 1, "too_close_to_tell": 2}}, "rev-vdW-DF2 against r²SCAN+rVV10": {"on_each_member's_sign": {"agree": 6, "disagree": 0}, "on_each_pair's_order": {"agree": 15, "disagree": 0}, "mean_difference": 0.208, "mean_absolute_difference_as_percent_of_the_mean_size": 5.2, "mean_absolute_difference_in_changes_between_members_as_percent_of_their_mean_size": 5.1}, "RPBE against r²SCAN+rVV10": {"on_each_member's_sign": {"agree": 6, "disagree": 0}, "on_each_pair's_order": {"agree": 13, "disagree": 1, "too_close_to_tell": 1}, "mean_difference": -0.947, "mean_absolute_difference_as_percent_of_the_mean_size": 23.4, "mean_absolute_difference_in_changes_between_members_as_percent_of_their_mean_size": 12.9}, "HSE06+rVV10 against r²SCAN+rVV10": {"on_each_member's_sign": {"agree": 5, "disagree": 0}, "on_each_pair's_order": {"agree": 9, "disagree": 0, "too_close_to_tell": 1}, "mean_difference": -0.062, "mean_absolute_difference_as_percent_of_the_mean_size": 3.4, "mean_absolute_difference_in_changes_between_members_as_percent_of_their_mean_size": 15.0}}}]}